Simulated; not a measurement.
{"material": "amorphous SiO₂/largely crystalline HfO₂ with an oxide layer of 75% Ge and 25% Ca", "family": "dipole layers between amorphous silica and largely crystalline hafnia", "design": {"dopant": "Ge", "codopant": "Ca", "share": 25}, "added_cations_1e14_per_cm2": {"Ca": 1.81, "Ge": 5.44}, "method": "Learned potentials made this structure. NEP89 quenched the two films, and PET-MAD relaxed them, and then, with every mass set to 25 u, melted the middle of the stack at 5000 K, held it at 3200 K for 4.5 ps, cooled it to 1400 K in 9 ps and then to 100 K, and relaxed it. r²SCAN at 500 eV (PAW, Γ point, dipole correction) then relaxed it for up to 12 steps, towards 0.12 eV/Å. Atoms tagged 0 stayed where the potentials put them, and those tagged 2 moved as one body. The undoped stacks' and crystalline oxides' values were calculated beforehand in the DFT code, with the same PAW files. A threshold shift is the vacuum step of a blank, which is the same stack with a layer of HfO₂, less this stack's.", "check_against_measurements": "This method missed its check: for six elements, differences between mean shifts were 0.32 V off, where 0.25 was allowed and predicting no change gives 0.44. That supports a large change's direction, and not its size. The other quantities are unchecked. No measured shift was compared for Ca. No measured shift was compared for Ge.", "limits": "There is no silicon channel, gate metal or fixed charge, and the layer was put at the interface by hand. The potentials have no explicit long-range electrostatics. PET-MAD's energies favour large dipoles more than r²SCAN's do, so it probably exaggerates differences between layers. The slab's free faces can set its gap. The melt's height is fixed by an assumed volume for each oxide, which the added thickness mostly repeats.", "note": "This is one small glass. Its step scatters from glass to glass by 0.6 to 1.2 V, depending on the layer, so only the mean of many is a prediction. A state's shares are as the DFT code divides it among the atoms, and another division would give other shares.", "zero_of_the_shifts": "The blank only adds HfO₂ to HfO₂, which should shift nothing, yet its vacuum step lies 0.26 ± 0.05 V from that of the stack with no layer, for an unknown cause. So the zero of these shifts is unsure by about that much, and those from the blank were mostly more negative than the measured ones. This layer's mean shift is negative from the blank and positive from the stack with no layer, so the calculation doesn't show which way it moves a threshold.", "threshold_shift_of_all_cells_V": {"mean": -0.26, "standard_error": 0.087, "cells": 128, "mean_from_the_stack_with_no_layer": 0.005}, "r2SCAN": {"vacuum_step_hafnia_less_silica_eV": 2.08, "slab_gap_eV": 3.126, "highest_filled_state_shares": {"Si": 0.0, "O": 0.95, "Hf": 0.05, "Ge": 0.0, "Ca": 0.0}, "lowest_empty_state_shares": {"Si": 0.24, "O": 0.68, "Hf": 0.01, "Ge": 0.05, "Ca": 0.02}, "threshold_shift_V": -2.477, "largest_force_left_eV_per_angstrom": 0.486, "dopants": {"Ca": {"effective_coordination_number": 4.74, "oxygen_bond_angstrom": 2.323, "share_of_its_oxygens_on_Si": 0.5, "share_of_its_oxygens_on_Hf": 0.7}, "Ge": {"effective_coordination_number": 4.28, "oxygen_bond_angstrom": 1.773, "share_of_its_oxygens_on_Si": 0.5, "share_of_its_oxygens_on_Hf": 0.54}}, "Si_O_Si_bridges": 35, "oxygens_on_one_Si": 25, "O_O_bonds": 0}, "structure_from_the_learned_potentials": {"cell_angstrom": [10.5, 10.5, 30.0], "elements": "Si O O Si Si Si Si O O Si Si O Si O O O O O O Si O O Si O O O O Si O Si O Si O O O O O O Si O O O Si O Si O Si Si O Si O Si Si O O Si O O O O O O O Si O Si O O O O O O O O O O Hf O O O O O O Hf Hf O Hf Hf Hf Hf O Hf O O Hf Hf Hf O O O O O O Hf Hf O O O O O O O Hf O O Hf O O O O O Hf O Hf O O O O O O O Hf O Hf O Hf Hf O O O Hf O Hf Hf Ge O O Ge O O O Ge O O O O Ge O Ca Ca O O Ge O O Ge", "tags": "1110011111001010100011011001101010001010101110000111001010011011011101011112112112111111121112112111212211211121221112212111221212211211211122111111111111111111111111", "positions_angstrom": [[7.229, 8.5, 17.713], [4.203, 5.776, 12.933], [3.512, 7.542, 11.171], [3.596, 3.694, 6.648], [5.059, 10.08, 8.468], [8.458, 6.46, 12.994], [9.779, 5.219, 18.435], [6.156, 8.345, 11.588], [1.936, 7.04, 13.334], [9.742, 9.188, 13.95], [6.963, 6.134, 8.236], [6.933, 4.547, 8.526], [9.48, 10.238, 11.095], [4.485, 0.013, 5.258], [0.41, 5.753, 15.284], [4.47, 0.942, 7.772], [1.377, 1.901, 13.328], [0.477, 1.61, 7.915], [4.698, 9.013, 7.32], [1.615, 8.083, 7.107], [1.96, 5.454, 11.205], [10.362, 5.802, 9.398], [4.222, 6.594, 6.601], [10.469, 3.712, 11.27], [7.799, 3.659, 10.832], [10.227, 4.294, 7.257], [6.672, 10.283, 8.635], [4.583, 8.742, 11.289], [9.192, 5.068, 13.387], [5.058, 1.201, 6.255], [8.34, 4.791, 15.801], [3.952, 9.093, 5.857], [10.432, 10.43, 9.799], [4.401, 7.62, 5.32], [2.312, 8.982, 5.898], [0.42, 6.954, 7.035], [8.283, 4.643, 18.776], [8.428, 6.353, 7.533], [4.214, 2.542, 9.218], [5.656, 6.439, 7.344], [10.324, 9.914, 12.465], [4.059, 3.789, 8.196], [2.681, 2.175, 14.368], [3.151, 1.829, 10.06], [7.156, 3.234, 9.432], [4.502, 2.638, 5.804], [7.608, 0.792, 7.736], [0.862, 3.185, 7.732], [8.03, 2.126, 8.607], [7.468, 7.793, 10.748], [8.732, 1.162, 11.124], [0.779, 4.752, 10.309], [9.959, 5.845, 7.774], [2.048, 3.235, 6.632], [8.444, 9.061, 10.696], [10.395, 0.1, 8.169], [6.838, 7.27, 9.369], [1.39, 3.783, 9.159], [3.802, 5.15, 6.0], [4.447, 9.636, 9.89], [4.307, 9.678, 12.555], [8.996, 0.065, 7.307], [10.338, 0.274, 14.964], [2.888, 6.401, 12.209], [0.916, 9.347, 7.908], [9.664, 4.755, 14.932], [5.719, 2.517, 9.729], [8.714, 9.17, 17.718], [6.688, 1.162, 6.42], [8.188, 6.514, 11.386], [2.917, 7.122, 7.516], [5.483, 5.542, 15.628], [7.25, 1.144, 19.285], [1.431, 3.484, 20.087], [6.342, 3.503, 20.284], [6.679, 0.409, 24.742], [1.826, 4.42, 16.471], [7.078, 7.28, 18.803], [8.609, 6.185, 23.102], [6.853, 7.649, 16.387], [3.977, 5.168, 20.095], [9.873, 4.145, 22.361], [6.434, 1.108, 13.02], [6.26, 9.814, 13.724], [9.962, 8.007, 19.017], [5.467, 2.384, 15.508], [7.131, 5.708, 17.116], [4.783, 3.708, 18.8], [0.157, 2.51, 21.31], [5.207, 5.985, 23.612], [9.014, 7.669, 20.972], [5.463, 2.651, 21.972], [8.965, 2.401, 13.374], [3.519, 9.576, 23.57], [5.755, 10.392, 19.988], [10.284, 6.123, 21.794], [7.546, 7.763, 22.396], [9.299, 6.547, 17.614], [5.434, 5.551, 18.224], [0.284, 8.558, 15.14], [6.591, 4.986, 24.586], [2.7, 8.649, 15.51], [0.311, 7.686, 22.866], [5.439, 10.028, 23.552], [2.53, 1.599, 18.938], [6.233, 8.637, 20.794], [7.353, 2.852, 22.652], [6.128, 6.26, 21.813], [0.675, 1.09, 17.753], [3.542, 7.753, 21.209], [1.931, 2.648, 22.487], [3.76, 10.391, 20.59], [2.683, 0.72, 22.314], [6.005, 8.056, 23.722], [4.743, 1.499, 18.478], [5.224, 6.847, 19.993], [0.256, 4.247, 17.677], [6.324, 0.441, 21.935], [4.565, 4.272, 22.589], [9.586, 9.939, 19.899], [3.452, 6.717, 24.114], [2.75, 4.246, 21.396], [2.835, 10.324, 18.042], [9.294, 0.698, 18.337], [8.488, 9.442, 23.013], [9.832, 0.977, 22.457], [6.946, 6.604, 13.61], [8.844, 2.572, 24.691], [1.042, 8.603, 17.946], [1.78, 5.811, 22.079], [4.399, 1.463, 23.138], [6.149, 1.151, 16.934], [0.971, 8.244, 20.478], [8.121, 1.101, 23.573], [8.174, 9.61, 14.065], [10.145, 9.452, 21.793], [8.245, 4.228, 23.787], [9.307, 2.415, 19.657], [1.429, 0.906, 20.537], [3.906, 2.568, 20.536], [2.402, 7.844, 22.87], [1.398, 9.775, 22.618], [1.511, 10.046, 16.411], [2.621, 8.877, 19.539], [1.586, 7.249, 15.071], [2.519, 1.078, 15.514], [2.983, 3.382, 17.821], [9.042, 2.795, 11.686], [5.657, 10.187, 15.468], [2.565, 6.241, 16.256], [6.12, 3.902, 13.202], [5.644, 5.424, 13.925], [6.557, 3.228, 17.728], [3.876, 1.966, 13.265], [4.065, 7.874, 18.685], [6.149, 9.676, 18.042], [5.552, 2.372, 13.806], [8.127, 1.207, 16.823], [2.615, 0.625, 11.81], [4.449, 7.568, 16.495], [0.018, 3.337, 15.222], [9.454, 7.651, 13.327], [7.633, 2.976, 19.198], [10.444, 5.923, 19.736], [2.718, 3.676, 14.869], [10.348, 1.854, 14.272]]}, "structure_after_r2SCAN": {"cell_angstrom": [10.5, 10.5, 30.0], "elements": "Si O O Si Si Si Si O O Si Si O Si O O O O O O Si O O Si O O O O Si O Si O Si O O O O O O Si O O O Si O Si O Si Si O Si O Si Si O O Si O O O O O O O Si O Si O O O O O O O O O O Hf O O O O O O Hf Hf O Hf Hf Hf Hf O Hf O O Hf Hf Hf O O O O O O Hf Hf O O O O O O O Hf O O Hf O O O O O Hf O Hf O O O O O O O Hf O Hf O Hf Hf O O O Hf O Hf Hf Ge O O Ge O O O Ge O O O O Ge O Ca Ca O O Ge O O Ge", "tags": "1110011111001010100011011001101010001010101110000111001010011011011101011112112112111111121112112111212211211121221112212111221212211211211122111111111111111111111111", "positions_angstrom": [[6.699, 9.181, 17.685], [3.877, 6.053, 12.944], [3.223, 7.792, 11.162], [3.596, 3.694, 6.648], [5.059, 10.08, 8.468], [8.058, 6.459, 12.864], [9.293, 5.933, 18.433], [5.936, 8.396, 11.435], [1.616, 7.373, 13.267], [9.358, 9.112, 13.676], [6.963, 6.134, 8.236], [6.933, 4.547, 8.526], [9.317, 10.287, 11.039], [4.485, 0.013, 5.258], [-0.013, 6.184, 15.152], [4.47, 0.942, 7.772], [1.038, 2.114, 13.49], [0.477, 1.61, 7.915], [4.698, 9.013, 7.32], [1.615, 8.083, 7.107], [1.775, 5.594, 11.216], [10.303, 5.787, 9.386], [4.222, 6.594, 6.601], [10.395, 3.705, 11.248], [7.732, 3.693, 10.84], [10.227, 4.294, 7.257], [6.672, 10.283, 8.635], [4.402, 8.89, 11.271], [8.797, 5.118, 13.365], [5.058, 1.201, 6.255], [7.908, 5.359, 15.772], [3.952, 9.093, 5.857], [10.327, 10.438, 9.781], [4.401, 7.62, 5.32], [2.312, 8.982, 5.898], [0.42, 6.954, 7.035], [7.803, 5.314, 18.762], [8.428, 6.353, 7.533], [4.193, 2.546, 9.241], [5.656, 6.439, 7.344], [10.123, 9.935, 12.411], [4.059, 3.789, 8.196], [2.388, 2.529, 14.441], [3.113, 1.864, 10.082], [7.14, 3.229, 9.437], [4.502, 2.638, 5.804], [7.608, 0.792, 7.736], [0.862, 3.185, 7.732], [8.03, 2.126, 8.607], [7.264, 7.87, 10.665], [8.64, 1.234, 11.112], [0.714, 4.755, 10.309], [9.959, 5.845, 7.774], [2.048, 3.235, 6.632], [8.286, 9.107, 10.635], [10.395, 0.1, 8.169], [6.788, 7.385, 9.223], [1.39, 3.783, 9.159], [3.802, 5.15, 6.0], [4.342, 9.736, 9.846], [4.199, 9.866, 12.533], [8.996, 0.065, 7.307], [10.029, 0.846, 15.54], [2.588, 6.658, 12.206], [0.916, 9.347, 7.908], [9.248, 5.153, 14.963], [5.707, 2.498, 9.704], [8.177, 9.873, 17.696], [6.688, 1.162, 6.42], [7.863, 6.502, 11.255], [2.917, 7.122, 7.516], [5.1, 6.03, 15.609], [6.774, 1.81, 19.193], [0.787, 4.421, 20.168], [5.851, 4.152, 20.265], [6.113, 1.202, 24.751], [1.344, 4.844, 16.459], [6.605, 7.984, 18.804], [8.043, 6.978, 23.111], [6.328, 8.281, 16.368], [3.489, 5.881, 20.08], [9.307, 4.938, 22.37], [6.13, 1.458, 12.96], [5.994, 10.207, 13.794], [9.392, 8.731, 19.033], [5.074, 2.943, 15.452], [6.713, 6.326, 17.113], [4.286, 4.409, 18.822], [-0.391, 3.322, 21.33], [4.64, 6.778, 23.621], [8.453, 8.466, 20.979], [4.894, 3.447, 21.999], [8.744, 2.465, 13.413], [2.953, 10.37, 23.579], [5.23, 11.154, 19.992], [9.723, 6.905, 21.814], [6.979, 8.556, 22.405], [8.778, 7.215, 17.555], [4.97, 6.241, 18.19], [-0.136, 8.895, 14.924], [6.025, 5.78, 24.595], [2.256, 9.063, 15.505], [-0.255, 8.479, 22.875], [4.873, 10.821, 23.561], [2.118, 2.18, 18.994], [5.68, 9.392, 20.764], [6.787, 3.645, 22.661], [5.586, 7.023, 21.815], [0.356, 1.806, 17.856], [3.03, 8.496, 21.239], [1.365, 3.441, 22.496], [3.194, 11.133, 20.559], [2.117, 1.513, 22.323], [5.438, 8.849, 23.731], [4.297, 2.177, 18.51], [4.754, 7.547, 19.987], [-0.217, 4.975, 17.675], [5.758, 1.234, 21.944], [3.999, 5.065, 22.598], [9.12, 10.686, 19.854], [2.886, 7.51, 24.123], [2.187, 5.051, 21.407], [2.414, 10.893, 18.104], [8.926, 1.418, 18.263], [7.921, 10.236, 23.022], [9.265, 1.77, 22.466], [6.622, 6.808, 13.503], [8.278, 3.365, 24.7], [0.537, 9.195, 17.949], [1.214, 6.604, 22.088], [3.833, 2.256, 23.147], [5.76, 1.822, 16.99], [0.416, 8.976, 20.502], [7.555, 1.894, 23.582], [7.941, 9.821, 13.868], [9.581, 10.243, 21.807], [7.679, 5.021, 23.796], [8.824, 3.095, 19.604], [0.909, 1.745, 20.578], [3.364, 3.328, 20.55], [1.836, 8.637, 22.879], [0.832, 10.568, 22.627], [1.186, 10.532, 16.501], [2.126, 9.488, 19.605], [1.203, 7.652, 14.997], [2.382, 1.448, 15.601], [2.501, 3.983, 17.867], [8.946, 2.848, 11.751], [5.474, 10.835, 15.446], [2.122, 6.632, 16.192], [5.791, 4.235, 13.138], [5.29, 5.714, 13.948], [6.067, 3.922, 17.706], [3.54, 2.319, 13.271], [3.512, 8.464, 18.689], [5.615, 10.352, 18.028], [5.241, 2.709, 13.773], [7.717, 1.989, 16.803], [2.412, 0.858, 11.968], [3.95, 7.922, 16.584], [-0.407, 3.772, 15.339], [9.102, 7.639, 13.107], [7.145, 3.634, 19.173], [9.852, 6.706, 19.732], [2.281, 4.047, 14.872], [10.054, 2.198, 14.531]]}, "run_times": ["melt and quench of 2 cells with the learned potential PET-MAD, 64 runs (166 atoms): 2,285 to 4,811 s each on 4 vCPUs (AMD EPYC, Intel Xeon).", "r²SCAN relaxation, 128 runs (166 atoms): 95 to 694 s each on 16 vCPUs (AMD EPYC, Intel Xeon).", "HSE06 single point, 4 runs (166 atoms): 393 to 558 s each on 16 vCPUs (AMD EPYC)."]}